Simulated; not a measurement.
{"material": "GaN with Sc on 16.7% of the cation sites, with the dopants in quasi-random arrangement 2, stress-free", "wanted": "its permittivity, stiffness and piezoelectric constants", "series": ["GaN with 8 Sc on cation sites, in a cell of 48 formula units, stress-free: the dopants' arrangement changes", "GaN with n Sc on cation sites, in a cell of 48 formula units, with the dopants in quasi-random arrangement 2, stress-free: the number n changes"], "method": "Plane-wave PAW DFT in our DFT code, at 0 K, in a neutral periodic cell of 48 formula units, Ga40Sc8N48, with a smooth cutoff centred at 570 eV (510 in HSE06). Structures were searched with the learned potential PET-MAD, and relaxed on the forces of r²SCAN+rVV10. The cations are in one fixed quasi-random arrangement. The cell's a and c are relaxed, and it keeps its hexagonal shape. Values in r²SCAN, PBEsol, LDA and HSE06 are each relaxed again in that functional, on its own lattice. Gaps are between the last filled and the first empty level on four k-points that include Γ, after a search for lower electronic states. Optical permittivities and Born charges are by perturbation theory, on k-points that our DFT code refines. The ions' harmonic response, the stiffness and the Berry phases are by finite differences on a shifted 2×2×2 k-mesh, and in HSE06 on those four points.", "definitions": "Permittivities are relative and at fixed strain, stiffnesses are at fixed field, and piezoelectric constants are the proper ones. All are those of one domain, with no part from moving walls, hopping defects or a change of phase. Axis 3 is c, from a cation to the anion that it bonds along c, and the tensors are averaged about it. d33f = e33/C33 and e31f = e31 − e33·C13/C33 are a clamped film's, kt² = e33²/(e33² + ε₀·ε33·C33), and the sound speed is the longitudinal one at open circuit. The effective polar frequency is that at which one vibration with all the Born charges' strength would give the ions' part of the permittivity. The shifts are means along axis 3, for a field or a strain along it, and linearity is tested only there. Coordinations are Hoppe's effective ones.", "known_errors": ["Mean errors of r²SCAN+rVV10 against measurements at room temperature, with marks that were set beforehand: undoped wurtzites' stiffness, 5% on 15 values (mark 10%); undoped wurtzites' piezoelectric constants, 17% on 6 values (mark 20%); undoped wurtzites' static permittivity, 8% on 5 values (mark 15%); d33 in wurtzite alloys other than AlScN, 57% on 4 values (mark 30%), which misses; their gain in d33, 37% on 6 changes with doping (mark 50%); wurtzites' optical permittivity, 12% on 11 values (mark 10%) and 37% on 5 changes with doping (mark 50%), which misses.", "For GaN alone, the sizes were off by these amounts: static permittivity +0 to +1% (2 values); stiffness −2 to +5% (5 values); optical permittivity +1% (1 value).", "Most alloys' measured values are films' or resonators', and laboratories differ by up to about half, so that error may not all be the method's. Strained films, GaN's piezoelectric constants and hosts other than AlN, GaN and ZnO weren't checked against measurements.", "Against denser k-meshes, in three alloys, the semilocal permittivities, stiffnesses and e33 moved by 0.2% at most, and the shears' e by under 2%.", "In 8 polar cells VASP, along our DFT code's patterns of shifts, differed on average by 12.6% in the ions' part of ε33, 1.2% in e33 and 0.3% in C33.", "In 12 nitride alloys, the standard deviation between two or three quasi-random arrangements was 0 to 8% in e33, 1 to 12% in d33f and 0 to 5% in ε33."], "phases": {"wurtzite": {"static_permittivity_33": {"r²SCAN+rVV10": 11.63, "r²SCAN": 11.71, "PBEsol": 12.31, "LDA": 11.88, "HSE06": 11.32}, "static_permittivity_11": {"r²SCAN+rVV10": 10.14, "r²SCAN": 10.21, "PBEsol": 10.73, "LDA": 10.38, "HSE06": 9.83}, "optical_permittivity_33": {"r²SCAN+rVV10": 5.74, "r²SCAN": 5.73, "PBEsol": 6.24, "LDA": 6.1, "HSE06": 5.38}, "optical_permittivity_11": {"r²SCAN+rVV10": 5.59, "r²SCAN": 5.58, "PBEsol": 6.06, "LDA": 5.93, "HSE06": 5.25}, "e33_C_per_m2": {"r²SCAN+rVV10": 1.17, "r²SCAN": 1.1, "PBEsol": 1.13, "LDA": 1.21, "HSE06": 1.14}, "e31_C_per_m2": {"r²SCAN+rVV10": -0.48, "r²SCAN": -0.45, "PBEsol": -0.47, "LDA": -0.51, "HSE06": -0.46}, "e15_C_per_m2": {"r²SCAN+rVV10": -0.29, "r²SCAN": -0.27, "PBEsol": -0.28, "LDA": -0.31, "HSE06": -0.27}, "d33_pm_per_V": {"r²SCAN+rVV10": 5.5, "r²SCAN": 5.1, "PBEsol": 5.6, "LDA": 5.8, "HSE06": 5.2}, "d31_pm_per_V": {"r²SCAN+rVV10": -2.4, "r²SCAN": -2.3, "PBEsol": -2.5, "LDA": -2.6, "HSE06": -2.3}, "d15_pm_per_V": {"r²SCAN+rVV10": -3.5, "r²SCAN": -3.1, "PBEsol": -3.6, "LDA": -3.7, "HSE06": -3.1}, "d33f_pm_per_V": {"r²SCAN+rVV10": 3.74, "r²SCAN": 3.52, "PBEsol": 3.79, "LDA": 3.83, "HSE06": 3.6}, "e31f_C_per_m2": {"r²SCAN+rVV10": -0.91, "r²SCAN": -0.84, "PBEsol": -0.88, "LDA": -0.96, "HSE06": -0.86}, "thickness_coupling_kt2_percent": {"r²SCAN+rVV10": 4.1, "r²SCAN": 3.6, "PBEsol": 3.8, "LDA": 4.2, "HSE06": 3.9}, "C33_GPa": {"r²SCAN+rVV10": 313, "r²SCAN": 312, "PBEsol": 297, "LDA": 315, "HSE06": 315}, "C11_GPa": {"r²SCAN+rVV10": 319, "r²SCAN": 317, "PBEsol": 302, "LDA": 320, "HSE06": 324}, "C12_GPa": {"r²SCAN+rVV10": 139, "r²SCAN": 135, "PBEsol": 132, "LDA": 143, "HSE06": 136}, "C13_GPa": {"r²SCAN+rVV10": 115, "r²SCAN": 111, "PBEsol": 110, "LDA": 119, "HSE06": 113}, "C44_GPa": {"r²SCAN+rVV10": 84, "r²SCAN": 85, "PBEsol": 79, "LDA": 82, "HSE06": 88}, "sound_speed_along_c_km_per_s": {"r²SCAN+rVV10": 7.63, "r²SCAN": 7.62, "PBEsol": 7.43, "LDA": 7.57, "HSE06": 7.67}, "gap_eV": {"r²SCAN+rVV10": 2.7, "r²SCAN": 2.7, "PBEsol": 2.25, "LDA": 2.48, "HSE06": 3.51}, "lattice_constants_A": {"r²SCAN+rVV10": [3.235, 5.197], "r²SCAN": [3.242, 5.209], "PBEsol": [3.238, 5.204], "LDA": [3.208, 5.158], "HSE06": [3.242, 5.202]}, "what_explains_them_in_r²SCAN+rVV10": {"c_over_a": 1.607, "mean_u": 0.3803, "least_and_most_buckling_of_a_column_A": [0.48, 0.66], "volume_per_cation_site_A3": 23.55, "density_g_per_cm3": 5.613, "by_element": {"Ga": {"coordination": 4.0, "bond_A": 1.952, "bader_charge_e": 1.65, "born_charge_11_33_e": [2.67, 2.78], "shift_against_N_pm_per_MV_per_cm": 0.25, "shift_against_N_pm_per_percent_of_strain": 0.82}, "Sc": {"coordination": 4.0, "bond_A": 2.068, "bader_charge_e": 1.9, "born_charge_11_33_e": [3.01, 3.26], "shift_against_N_pm_per_MV_per_cm": 0.35, "shift_against_N_pm_per_percent_of_strain": 2.15}, "N": {"coordination": 3.9, "bond_A": 1.966, "bader_charge_e": -1.69, "born_charge_11_33_e": [-2.73, -2.86]}}, "largest_shear_stress_that_the_held_shape_leaves_GPa": 0.3, "effective_polar_frequency_11_33_per_cm": [547, 505], "ions'_part_of_the_permittivity_33": {"linear": 5.89, "between fields of ±1 MV/cm": 5.89}, "with_the_ions_clamped": {"e33_C_per_m2": -0.89, "C33_GPa": 408}, "ions'_part_of_e33_C_per_m2": {"linear": 2.06, "between strains of ±0.5%": 2.06}}}}, "changes": {"from": "GaN with Sc on 16.7% of the cation sites, stress-free", "the wurtzite phase's static permittivity along c": {"r²SCAN+rVV10": -0.07, "r²SCAN": -0.07, "PBEsol": -0.06, "LDA": -0.06, "HSE06": -0.07, "methods_agree_on_the_sign": "yes"}, "the wurtzite phase's e33, in C/m²": {"r²SCAN+rVV10": -0.04, "r²SCAN": -0.03, "PBEsol": -0.03, "LDA": -0.03, "HSE06": -0.03, "methods_agree_on_the_sign": "yes"}, "the wurtzite phase's d33 with its plane clamped, in pm/V": {"r²SCAN+rVV10": -0.15, "r²SCAN": -0.15, "PBEsol": -0.16, "LDA": -0.15, "HSE06": -0.14, "methods_agree_on_the_sign": "yes"}, "the wurtzite phase's thickness coupling kt², in %": {"r²SCAN+rVV10": -0.2, "r²SCAN": -0.2, "PBEsol": -0.2, "LDA": -0.3, "HSE06": -0.3, "methods_agree_on_the_sign": "yes"}, "the wurtzite phase's C33, in GPa": {"r²SCAN+rVV10": 3, "r²SCAN": 3, "PBEsol": 3, "LDA": 3, "HSE06": 3, "methods_agree_on_the_sign": "yes"}}, "r²SCAN+rVV10_structure_of_the_wurtzite_phase": {"cell_A": [[9.705, 0.0, 0.0], [0.0, 11.206, 0.0], [0.0, 0.0, 10.395]], "fractional_positions": {"Ga": "0.9983 0.0011 0.9978; 0.1594 0.2510 0.0008; 0.0030 0.1689 0.2502; 0.1648 0.4182 0.2527; 0.9973 0.0002 0.5030; 0.1645 0.2535 0.5001; 0.0020 0.1678 0.7505; 0.1616 0.4150 0.7483; 0.9961 0.4981 0.0005; 0.1595 0.7506 0.0007; 0.0006 0.6625 0.2501; 0.1635 0.9159 0.2522; 0.9982 0.5002 0.5006; 0.1621 0.7478 0.4999; 0.0014 0.6654 0.7509; 0.1627 0.9153 0.7499; 0.3322 0.1684 0.2526; 0.4980 0.2546 0.5039; 0.3275 0.1687 0.7496; 0.5001 0.4217 0.7491; 0.3303 0.6698 0.2541; 0.5014 0.9149 0.2533; 0.3309 0.5017 0.5047; 0.5032 0.7464 0.5013; 0.3290 0.6700 0.7473; 0.5011 0.9142 0.7490; 0.6711 0.0011 0.9999; 0.8370 0.2490 0.0020; 0.6660 0.1660 0.2543; 0.8360 0.4165 0.2501; 0.6702 0.9951 0.5012; 0.8377 0.2515 0.4981; 0.8368 0.4179 0.7509; 0.6753 0.5009 0.9990; 0.8381 0.7457 0.9991; 0.6701 0.6648 0.2526; 0.6700 0.4998 0.5031; 0.8352 0.7491 0.5019; 0.6711 0.6647 0.7485; 0.8350 0.9122 0.7522", "Sc": "0.3279 0.0002 0.9995; 0.5039 0.2498 0.9939; 0.4995 0.4196 0.2520; 0.3325 0.9998 0.4943; 0.3247 0.5035 0.9925; 0.5054 0.7500 0.9961; 0.6716 0.1648 0.7397; 0.8361 0.9162 0.2457", "N": "0.0099 0.0072 0.1848; 0.1675 0.2530 0.1900; 0.0015 0.1660 0.4385; 0.1648 0.4191 0.4416; 0.9981 0.0011 0.6913; 0.1647 0.2503 0.6872; 0.9988 0.1655 0.9389; 0.1518 0.4112 0.9345; 0.0007 0.4977 0.1893; 0.1641 0.7509 0.1902; 0.9984 0.6641 0.4385; 0.1546 0.9111 0.4390; 0.9998 0.5019 0.6882; 0.1636 0.7508 0.6871; 0.0006 0.6626 0.9391; 0.1536 0.9116 0.9362; 0.3324 0.9986 0.2044; 0.5002 0.2441 0.1937; 0.3323 0.1782 0.4399; 0.5004 0.4208 0.4516; 0.3320 0.9993 0.6970; 0.4909 0.2552 0.6933; 0.3216 0.1732 0.9360; 0.5083 0.4260 0.9378; 0.3235 0.5066 0.1923; 0.5011 0.7480 0.1972; 0.3321 0.6678 0.4434; 0.5101 0.9101 0.4403; 0.3292 0.5019 0.6946; 0.5007 0.7466 0.6915; 0.3234 0.6775 0.9332; 0.5084 0.9238 0.9355; 0.6592 0.0034 0.1884; 0.8336 0.2493 0.1921; 0.6667 0.1662 0.4471; 0.8337 0.4164 0.4383; 0.6688 0.9873 0.6873; 0.8460 0.2565 0.6845; 0.6806 0.1624 0.9377; 0.8349 0.4133 0.9392; 0.6764 0.5026 0.1868; 0.8357 0.7406 0.1867; 0.6699 0.6645 0.4417; 0.8353 0.9152 0.4448; 0.6697 0.4992 0.6902; 0.8367 0.7477 0.6900; 0.6801 0.6619 0.9343; 0.8345 0.9132 0.9432"}}, "run_times": ["one phase's search with PET-MAD, and its r²SCAN+rVV10 relaxations in our DFT code, 2 runs (96 atoms): 132 to 180 s each on 8 vCPUs (AMD EPYC).", "r²SCAN+rVV10 relaxations and responses to fields and strains, for 1 phase, in our DFT code (96 atoms): 133 s on one H200.", "the phases relaxed again in r²SCAN, in our DFT code, with steps from PET-MAD (96 atoms): 88 s on 8 vCPUs (AMD EPYC).", "r²SCAN relaxations and responses to fields and strains, for 1 phase, in our DFT code (96 atoms): 79 s on one H200.", "the phases relaxed again in PBEsol, in our DFT code, with steps from PET-MAD (96 atoms): 33 s on 8 vCPUs (AMD EPYC).", "PBEsol relaxations and responses to fields and strains, for 1 phase, in our DFT code (96 atoms): 63 s on one H200.", "the phases relaxed again in LDA, in our DFT code, with steps from PET-MAD (96 atoms): 51 s on 8 vCPUs (AMD EPYC).", "LDA relaxations and responses to fields and strains, for 1 phase, in our DFT code (96 atoms): 50 s on one H200.", "HSE06 relaxations and responses to fields and strains, for 1 phase, in our DFT code (96 atoms): 218 s on one H200."]}